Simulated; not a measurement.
{"formula": "Li4(OH)3Br", "space_group": "P2_1/m", "property": "spin–orbit splittings at the band edges", "method": {"name": "r²SCAN with spin–orbit coupling", "program": "dft", "known_error": "In our tests on 11 semiconductors with no atom heavier than tellurium, r²SCAN's split-off energies were typically 5% under the measured ones (in Carrier and Wei, arXiv:cond-mat/0403409), while its gaps are usually too narrow, and its spin splittings have had only one test against measurement (Sakano et al., arXiv:1205.3005)."}, "notes": ["The bands, and so the gap, were made self-consistent with spin–orbit coupling, with no atom moved.", "The crystal has an inversion, which with time reversal keeps every level twofold, so no band's spins are split.", "The remaining notes are on the crystal's structure and ground state.", "The gap in r²SCAN is typically 20 to 30% too narrow, by our tests."], "values": {"r²SCAN_gap_without_the_coupling_eV": 5.23, "r²SCAN_gap_with_the_coupling_eV": 5.19, "valence_top_at": "Γ", "conduction_bottom_at": "Γ", "valence_spin_splitting_meV": 0, "valence_spin_splitting_coefficient_α_eV_Å": 0, "conduction_spin_splitting_meV": 0, "conduction_spin_splitting_coefficient_α_eV_Å": 0}, "structure": {"cell": {"a": 5.385, "b": 7.536, "c": 6.489, "beta": 93.14}, "sites": [["Li", "2e", 0.0732, 0.25, 0.4226], ["Li", "2e", 0.4007, 0.25, 0.19], ["Li", "4f", 0.3503, 0.5216, 0.6339], ["O", "2e", 0.7543, 0.25, 0.2669], ["O", "4f", 0.2896, 0.0552, 0.3539], ["H", "2e", 0.8351, 0.25, 0.1378], ["H", "4f", 0.1948, 0.5301, 0.272], ["Br", "2e", 0.1704, 0.25, 0.8339]], "relaxed_in": "r²SCAN", "starting_structure": "a measured one from the Crystallography Open Database"}, "ground_state": {"method": "r²SCAN", "program": "dft", "energy_above_hull_meV_per_atom": 0, "magnetic_order": "none"}, "notes_on_the_results": {"notes": ["Without the coupling, neither edge is a threefold level that lies clear of the other bands, so no split-off energy is given."]}, "run_times": {"this_property": ["r²SCAN+SOC single point with band energies (22 atoms, 36 k-points, with a search for the band edges over many further k-points): 9 s on 16 vCPUs (AMD EPYC)."]}}